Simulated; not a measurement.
{"material": "amorphous Hf₂Sc₂O₇ on monolayer WSe₂", "family": "amorphous insulators on monolayer channels", "design": {"channel": "WSe2", "host": "Hf", "guest": "Sc", "share": 0.5, "nitrogen": 0}, "what": "one cell of amorphous Hf₂Sc₂O₇", "formula": "Hf18Sc18O63", "method": "Quenched from the melt with the learned potential PET-MAD, which also gave the vibrations, and relaxed with its cell in r²SCAN (our DFT code). The gap with vibrations is from one snapshot, so its difference from the gap at rest is noisy. A gap is at Γ. It passes over one filled level for every 20 anions, and up to as many empty ones that are spread over fewer than ten atoms. The optical permittivity is from r²SCAN in VASP.", "check_against_measurements": {"summary": "This method failed its check, against 20 barriers for holes by photoemission on MoS₂ and WS₂ of one or more layers. A change of insulator was 1.31 eV off (root mean square), where 0.5 was allowed and predicting no change gives 1.28. The values were 1.0 eV off, and the worst, one each of TiO₂ and ZnO, 2.5 eV. Three changes of channel on silica were 0.95 eV off, against 0.57. Six conduction edges by internal photoemission were from 0.4 eV too low to 1.4 eV too high. These figures are from before hydrogen was tethered to the anions in the melt. The channel's gap, which the barrier for electrons subtracts, is unchecked, as are the density, the permittivity and the bonds.", "properties": {}}, "caveats": ["By our own rule, a cell is partly crystallised if its cations' strongest Bragg peak is over half a perfect crystal's. Glassy ones have 0.15 to 0.4 of it, and some lie between.", "The hybrid's gaps of these glasses can miss those of real films by about 2 eV either way. Silica's is 9.9 eV against a measured 8.9 (Afanas'ev and Stesmans, 2000)."], "quench_ps": 14.4, "partly_crystallised": false, "density_g_cm3": 6.535, "optical_permittivity_zz": 4.094, "gap_ev": {"r2scan": 4.491, "hse06": 5.66, "dielectric_dependent_pbe0": 6.364, "dielectric_dependent_pbe0_with_vibrations": 6.021}, "cations": {"Hf": {"anions_around": 6.333, "median_bond_angstrom": 2.094}, "Sc": {"anions_around": 5.944, "median_bond_angstrom": 2.113}}, "largest_force_left_ev_angstrom": 0.049, "structure_from_learned_potential": {"lattice_angstrom": [[10.853, 0.0, 0.0], [0.0, 10.853, 0.0], [0.0, 0.0, 10.853]], "sites_fractional": [["O", 0.4272, 0.1258, 0.9282], ["Sc", 0.5882, 0.6511, 0.9891], ["O", 0.8008, 0.1208, 0.9626], ["O", 0.18, 0.5103, 0.2259], ["Sc", 0.1372, 0.8483, 0.145], ["Sc", 0.3291, 0.4347, 0.8243], ["O", 0.7635, 0.4269, 0.4361], ["Sc", 0.6254, 0.3512, 0.7178], ["O", 0.7316, 0.9067, 0.878], ["O", 0.9451, 0.4478, 0.2376], ["Hf", 0.6841, 0.0701, 0.506], ["O", 0.871, 0.7045, 0.3836], ["O", 0.7217, 0.7396, 0.0945], ["O", 0.6769, 0.5146, 0.6476], ["O", 0.1623, 0.7149, 0.807], ["Hf", 0.8116, 0.5678, 0.7805], ["Hf", 0.6263, 0.0665, 0.8839], ["Hf", 0.6502, 0.8272, 0.7134], ["O", 0.3383, 0.8164, 0.5127], ["Hf", 0.9701, 0.1121, 0.0265], ["O", 0.6496, 0.6823, 0.8201], ["O", 0.0202, 0.0062, 0.4987], ["Sc", 0.7144, 0.0851, 0.1799], ["Hf", 0.2454, 0.1068, 0.9075], ["O", 0.6167, 0.2531, 0.8754], ["O", 0.7152, 0.4992, 0.9337], ["O", 0.5794, 0.7384, 0.5602], ["O", 0.3907, 0.4171, 0.2448], ["O", 0.7129, 0.1683, 0.3477], ["Sc", 0.0706, 0.3721, 0.1223], ["Sc", 0.9016, 0.8619, 0.5472], ["O", 0.5451, 0.9967, 0.7308], ["Hf", 0.8695, 0.3461, 0.5763], ["O", 0.2755, 0.9637, 0.7938], ["O", 0.3991, 0.3856, 0.0001], ["O", 0.2261, 0.7067, 0.0489], ["O", 0.9149, 0.5297, 0.5942], ["O", 0.1552, 0.2, 0.092], ["O", 0.0404, 0.2937, 0.643], ["Sc", 0.2391, 0.1493, 0.2498], ["Sc", 0.4917, 0.243, 0.0605], ["Hf", 0.4914, 0.827, 0.3977], ["Hf", 0.0169, 0.6219, 0.2965], ["O", 0.0586, 0.1351, 0.8678], ["O", 0.4786, 0.8229, 0.9909], ["O", 0.7677, 0.9654, 0.6345], ["Sc", 0.1108, 0.1715, 0.5291], ["O", 0.6765, 0.2644, 0.1242], ["Hf", 0.3809, 0.9482, 0.6407], ["Sc", 0.7671, 0.3264, 0.9628], ["O", 0.0169, 0.9307, 0.0133], ["O", 0.1181, 0.014, 0.2782], ["O", 0.4051, 0.1281, 0.1877], ["O", 0.9081, 0.1887, 0.194], ["O", 0.938, 0.2299, 0.4379], ["O", 0.4265, 0.7803, 0.7342], ["O", 0.3584, 0.8629, 0.271], ["Sc", 0.1723, 0.8891, 0.4471], ["Hf", 0.8516, 0.8316, 0.0013], ["O", 0.6201, 0.6888, 0.3475], ["O", 0.1189, 0.5495, 0.4526], ["O", 0.0701, 0.7791, 0.5696], ["Hf", 0.0965, 0.6115, 0.6447], ["O", 0.2682, 0.9514, 0.0379], ["O", 0.2554, 0.0481, 0.5426], ["O", 0.2105, 0.2754, 0.3921], ["O", 0.5936, 0.9201, 0.2612], ["Hf", 0.4407, 0.9446, 0.1266], ["Sc", 0.0525, 0.3257, 0.8254], ["O", 0.5894, 0.0421, 0.0588], ["O", 0.9014, 0.6995, 0.8881], ["O", 0.3899, 0.6031, 0.9108], ["O", 0.5189, 0.987, 0.4946], ["O", 0.8008, 0.9471, 0.406], ["Sc", 0.0703, 0.6338, 0.9436], ["O", 0.9532, 0.321, 0.991], ["Hf", 0.7954, 0.3371, 0.2772], ["O", 0.4233, 0.543, 0.4489], ["Sc", 0.7478, 0.6118, 0.5054], ["O", 0.7048, 0.2301, 0.5984], ["O", 0.1617, 0.4667, 0.9866], ["O", 0.2369, 0.2755, 0.818], ["O", 0.4748, 0.6224, 0.1466], ["O", 0.1245, 0.7695, 0.3138], ["Sc", 0.4477, 0.6045, 0.6333], ["Hf", 0.3204, 0.5328, 0.0861], ["Sc", 0.7503, 0.8079, 0.2661], ["Hf", 0.3175, 0.7873, 0.8921], ["O", 0.8432, 0.9494, 0.1695], ["Hf", 0.264, 0.4545, 0.3887], ["O", 0.0182, 0.5188, 0.798], ["O", 0.2652, 0.5397, 0.6609], ["O", 0.8267, 0.3631, 0.7669], ["O", 0.4638, 0.4272, 0.7077], ["O", 0.8084, 0.73, 0.6478], ["Hf", 0.5383, 0.53, 0.2874], ["O", 0.9911, 0.7059, 0.1234], ["Sc", 0.937, 0.0636, 0.3369], ["O", 0.6859, 0.4702, 0.2144]]}, "structure_after_r2scan": {"lattice_angstrom": [[10.791, 0.251, -0.387], [0.251, 10.662, -0.067], [-0.387, -0.067, 11.13]], "sites_fractional": [["O", 0.4386, 0.1209, 0.9651], ["Sc", 0.5829, 0.6539, 0.9849], ["O", 0.8028, 0.1136, 0.9817], ["O", 0.1979, 0.5138, 0.2181], ["Sc", 0.1553, 0.8461, 0.1508], ["Sc", 0.3389, 0.4351, 0.8164], ["O", 0.737, 0.4344, 0.4179], ["Sc", 0.632, 0.3435, 0.7021], ["O", 0.7399, 0.9038, 0.8809], ["O", 0.9602, 0.4455, 0.242], ["Hf", 0.6734, 0.0671, 0.4863], ["O", 0.8693, 0.6864, 0.3654], ["O", 0.7167, 0.739, 0.0987], ["O", 0.7012, 0.5061, 0.634], ["O", 0.1417, 0.7207, 0.8021], ["Hf", 0.8009, 0.562, 0.7927], ["Hf", 0.6174, 0.06, 0.8981], ["Hf", 0.6691, 0.8334, 0.7168], ["O", 0.3292, 0.8164, 0.494], ["Hf", 0.9852, 0.119, 0.0348], ["O", 0.6358, 0.6811, 0.8084], ["O", 0.011, 0.023, 0.5093], ["Sc", 0.7301, 0.0918, 0.1623], ["Hf", 0.2568, 0.109, 0.9006], ["O", 0.6252, 0.2376, 0.8456], ["O", 0.7078, 0.4952, 0.928], ["O", 0.5565, 0.7668, 0.5748], ["O", 0.4201, 0.3993, 0.2432], ["O", 0.7307, 0.1564, 0.3357], ["Sc", 0.0756, 0.3861, 0.1155], ["Sc", 0.9058, 0.8888, 0.5757], ["O", 0.5364, 0.9811, 0.7469], ["Hf", 0.8613, 0.3498, 0.5717], ["O", 0.283, 0.9714, 0.7884], ["O", 0.3942, 0.3849, 0.9972], ["O", 0.2251, 0.7103, 0.0388], ["O", 0.9316, 0.5193, 0.5579], ["O", 0.1528, 0.2106, 0.1166], ["O", 0.0291, 0.2818, 0.649], ["Sc", 0.2425, 0.1455, 0.269], ["Sc", 0.4724, 0.2607, 0.1068], ["Hf", 0.4803, 0.8276, 0.3931], ["Hf", 0.0235, 0.6256, 0.2935], ["O", 0.0673, 0.1376, 0.8824], ["O", 0.4692, 0.8195, 0.983], ["O", 0.7565, 0.9851, 0.6376], ["Sc", 0.1133, 0.1842, 0.5254], ["O", 0.6568, 0.2601, 0.1071], ["Hf", 0.3842, 0.934, 0.6359], ["Sc", 0.7553, 0.3171, 0.9615], ["O", 0.0134, 0.9319, 0.0346], ["O", 0.115, 0.0253, 0.3008], ["O", 0.4074, 0.1215, 0.2046], ["O", 0.9074, 0.1848, 0.1939], ["O", 0.9373, 0.2525, 0.4288], ["O", 0.3801, 0.7643, 0.7238], ["O", 0.3509, 0.8581, 0.2474], ["Sc", 0.158, 0.8935, 0.4524], ["Hf", 0.8515, 0.8283, 0.0244], ["O", 0.62, 0.6866, 0.3647], ["O", 0.137, 0.5548, 0.4432], ["O", 0.0655, 0.781, 0.5643], ["Hf", 0.0902, 0.6105, 0.639], ["O", 0.2626, 0.9609, 0.0302], ["O", 0.2502, 0.0475, 0.5506], ["O", 0.2251, 0.279, 0.4005], ["O", 0.5827, 0.9189, 0.277], ["Hf", 0.445, 0.9482, 0.1208], ["Sc", 0.0441, 0.3288, 0.8263], ["O", 0.6143, 0.9948, 0.0657], ["O", 0.8851, 0.6944, 0.9024], ["O", 0.3861, 0.6016, 0.9117], ["O", 0.5051, 0.9954, 0.4924], ["O", 0.801, 0.9324, 0.4233], ["Sc", 0.0649, 0.6381, 0.9361], ["O", 0.9468, 0.3238, 0.9916], ["Hf", 0.8159, 0.3421, 0.2779], ["O", 0.4308, 0.5435, 0.4452], ["Sc", 0.7666, 0.6153, 0.5004], ["O", 0.6977, 0.2343, 0.5701], ["O", 0.1552, 0.4689, 0.9806], ["O", 0.2383, 0.2781, 0.8138], ["O", 0.485, 0.6147, 0.1487], ["O", 0.1227, 0.7783, 0.3124], ["Sc", 0.4405, 0.6125, 0.6273], ["Hf", 0.3269, 0.5393, 0.0795], ["Sc", 0.7412, 0.8054, 0.2723], ["Hf", 0.3039, 0.7907, 0.8836], ["O", 0.8473, 0.9355, 0.1966], ["Hf", 0.2782, 0.4563, 0.3797], ["O", 0.0047, 0.5235, 0.7853], ["O", 0.26, 0.5355, 0.6646], ["O", 0.8295, 0.3564, 0.7659], ["O", 0.4763, 0.4418, 0.7095], ["O", 0.8193, 0.7325, 0.649], ["Hf", 0.5644, 0.5188, 0.2916], ["O", 0.998, 0.6983, 0.1186], ["Sc", 0.9261, 0.0599, 0.3423], ["O", 0.6996, 0.4688, 0.194]]}, "run_times": ["r²SCAN and HSE06 on the channel in our DFT code, 2 runs (3 to 12 atoms): 24 to 45 s each on 16 vCPUs (AMD EPYC, Intel Xeon).", "melt, quench and vibrations of the glass with PET-MAD, 6 runs (99 atoms): 1,914 to 2,050 s each on 4 vCPUs (AMD EPYC).", "r²SCAN relaxation of the glass in our DFT code, 6 runs (99 atoms): 105 to 473 s each on 16 vCPUs (AMD EPYC, Intel Xeon).", "levels of the glass in our DFT code, once with HSE06 and twice with dielectric-dependent PBE0, 6 runs (99 atoms): 345 to 867 s each on 16 vCPUs (AMD EPYC, Intel Xeon).", "melt and quench of the film with PET-MAD, 16 runs (133 atoms): 2,034 to 2,488 s each on 4 vCPUs (AMD EPYC).", "relaxation of the sheet on the film with PET-MAD and D3, 16 runs (169 atoms): 428 to 717 s each on 4 vCPUs (AMD EPYC).", "r²SCAN+rVV10 relaxation of the stack in our DFT code, 16 runs (169 atoms): 106 to 193 s each on 16 vCPUs (AMD EPYC)."]}